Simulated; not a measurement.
{"formula": "Pb3P4O13", "space_group": "P-1", "property": "electric field gradients and quadrupole couplings", "method": {"name": "r²SCAN", "program": "dft", "known_error": "In our tests on 74 crystals, 83 quadrupole couplings of various elements lay typically 10% from the measured ones, and within 25% four times in five, though small ones can be far off."}, "notes": ["The gradients are for atoms at rest. Vzz is the tensor's principal value of largest size. A coupling is the size of eQVzz/h, for the isotope's tabulated quadrupole moment Q (Stone, IAEA, INDC(NDS)-0833, 2021). A site's number counts its element's sites in the structure's order.", "Spin–orbit coupling is left out, which can move the gradients at and beside Pb. In our tests it moved some heavy elements' by next to nothing, and Bi's in Bi₂Se₃ by over half.", "We haven't compared a gradient at Pb1, Pb2 and Pb3 with measurement, so the known error doesn't cover it.", "The remaining notes are on the crystal's structure and ground state.", "The gap in r²SCAN is typically 20 to 30% too narrow, by our tests.", "With spin–orbit coupling a gap in r²SCAN is usually too narrow, so it needn't be nearer the real one than the gap without."], "caution": "Some of these results are doubtful; see the notes after them.", "values": {"sites": {"Pb1": {"Vzz_1e21_V_per_m2": -9.61, "asymmetry": 0.22}, "Pb2": {"Vzz_1e21_V_per_m2": 6.92, "asymmetry": 0.48}, "Pb3": {"Vzz_1e21_V_per_m2": -10.6, "asymmetry": 0.36}, "P1": {"Vzz_1e21_V_per_m2": -6.4, "asymmetry": 0.76}, "P2": {"Vzz_1e21_V_per_m2": 6.64, "asymmetry": 0.26}, "P3": {"Vzz_1e21_V_per_m2": 6.64, "asymmetry": 0.39}, "P4": {"Vzz_1e21_V_per_m2": -6.35, "asymmetry": 0.88}, "O1": {"Vzz_1e21_V_per_m2": 8.44, "asymmetry": 0.34, "Vzz_axis": "towards a neighbouring P", "isotope": "17O", "quadrupole_coupling_size_MHz": 5.22, "highest_NQR_line_MHz": 1.53}, "O2": {"Vzz_1e21_V_per_m2": 8.08, "asymmetry": 0.43, "Vzz_axis": "towards a neighbouring P", "isotope": "17O", "quadrupole_coupling_size_MHz": 5.0, "highest_NQR_line_MHz": 1.45}, "O3": {"Vzz_1e21_V_per_m2": 8.57, "asymmetry": 0.53, "Vzz_axis": "towards a neighbouring P", "isotope": "17O", "quadrupole_coupling_size_MHz": 5.3, "highest_NQR_line_MHz": 1.52}, "O4": {"Vzz_1e21_V_per_m2": 8.46, "asymmetry": 0.4, "Vzz_axis": "towards a neighbouring P", "isotope": "17O", "quadrupole_coupling_size_MHz": 5.23, "highest_NQR_line_MHz": 1.52}, "O5": {"Vzz_1e21_V_per_m2": 8.12, "asymmetry": 0.34, "Vzz_axis": "towards a neighbouring P", "isotope": "17O", "quadrupole_coupling_size_MHz": 5.03, "highest_NQR_line_MHz": 1.48}, "O6": {"Vzz_1e21_V_per_m2": 12.8, "asymmetry": 0.54, "Vzz_axis": "at 24° to its shortest bond (to P)", "isotope": "17O", "quadrupole_coupling_size_MHz": 7.94, "highest_NQR_line_MHz": 2.27}, "O7": {"Vzz_1e21_V_per_m2": 12.8, "asymmetry": 0.51, "Vzz_axis": "at 23° to its shortest bond (to P)", "isotope": "17O", "quadrupole_coupling_size_MHz": 7.92, "highest_NQR_line_MHz": 2.27}, "O8": {"Vzz_1e21_V_per_m2": 14.3, "asymmetry": 0.25, "Vzz_axis": "at 20° to its shortest bond (to P)", "isotope": "17O", "quadrupole_coupling_size_MHz": 8.83, "highest_NQR_line_MHz": 2.62}, "O9": {"Vzz_1e21_V_per_m2": 8.5, "asymmetry": 0.37, "Vzz_axis": "towards a neighbouring P", "isotope": "17O", "quadrupole_coupling_size_MHz": 5.26, "highest_NQR_line_MHz": 1.54}, "O10": {"Vzz_1e21_V_per_m2": 7.88, "asymmetry": 0.37, "Vzz_axis": "towards a neighbouring P", "isotope": "17O", "quadrupole_coupling_size_MHz": 4.88, "highest_NQR_line_MHz": 1.43}, "O11": {"Vzz_1e21_V_per_m2": 8.34, "asymmetry": 0.37, "Vzz_axis": "towards a neighbouring P", "isotope": "17O", "quadrupole_coupling_size_MHz": 5.17, "highest_NQR_line_MHz": 1.51}, "O12": {"Vzz_1e21_V_per_m2": 7.87, "asymmetry": 0.49, "Vzz_axis": "towards a neighbouring P", "isotope": "17O", "quadrupole_coupling_size_MHz": 4.87, "highest_NQR_line_MHz": 1.4}, "O13": {"Vzz_1e21_V_per_m2": 7.97, "asymmetry": 0.24, "Vzz_axis": "towards a neighbouring P", "isotope": "17O", "quadrupole_coupling_size_MHz": 4.93, "highest_NQR_line_MHz": 1.46}}}, "structure": {"cell": {"a": 7.371, "b": 7.857, "c": 10.224, "alpha": 102.07, "beta": 104.26, "gamma": 94.49}, "sites": [["Pb", "2i", 0.1933, 0.2307, 0.1495], ["Pb", "2i", 0.2542, 0.0218, 0.7707], ["Pb", "2i", 0.2934, 0.7729, 0.384], ["P", "2i", 0.1377, 0.4594, 0.8622], ["P", "2i", 0.1673, 0.1968, 0.4908], ["P", "2i", 0.3142, 0.8055, 0.0326], ["P", "2i", 0.3617, 0.5351, 0.6636], ["O", "2i", 0.0386, 0.1754, 0.582], ["O", "2i", 0.0374, 0.4849, 0.2182], ["O", "2i", 0.0745, 0.1483, 0.3353], ["O", "2i", 0.1165, 0.2832, 0.8952], ["O", "2i", 0.1574, 0.8872, 0.9465], ["O", "2i", 0.2279, 0.5982, 0.0054], ["O", "2i", 0.2353, 0.4083, 0.5239], ["O", "2i", 0.3001, 0.4632, 0.7841], ["O", "2i", 0.321, 0.7167, 0.6583], ["O", "2i", 0.3467, 0.1112, 0.5291], ["O", "2i", 0.3448, 0.8792, 0.1875], ["O", "2i", 0.4349, 0.4938, 0.3155], ["O", "2i", 0.4934, 0.8103, 0.9877]], "relaxed_in": "r²SCAN", "starting_structure": "a measured one from the Crystallography Open Database"}, "ground_state": {"method": "r²SCAN", "program": "dft", "energy_above_hull_meV_per_atom": 0, "magnetic_order": "none"}, "notes_on_the_results": {"notes": ["By Löwdin's projections, O6's p orbital along the axis of Vzz holds 1.48 electrons, and the two across it 1.80 each on average; O7's p orbital along the axis of Vzz holds 1.48 electrons, and the two across it 1.80 each on average; O8's p orbital along the axis of Vzz holds 1.48 electrons, and the two across it 1.82 each on average. These counts move charge from anions to cations, so they compare only between sites with like neighbours, and to about 0.03 electron. In our tests such counts followed large changes of a gradient, but not always those of about 10%.", "Where the asymmetry is near 1, Vzz's sign and axis say little.", "The remaining notes are on the crystal's structure and ground state.", "The ground state's band edges weren't searched for again with spin–orbit coupling, so its gap with that may be too wide."]}, "run_times": {"this_property": ["r²SCAN single point with electric field gradients (40 atoms, 80 k-points): 24 s on 16 vCPUs (AMD EPYC).", "r²SCAN single point (40 atoms, 80 k-points): 39 s on 16 vCPUs (AMD EPYC).", "Together these used 17 vCPU-minutes."]}}